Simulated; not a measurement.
{"formula": "MgCdGe2As4", "space_group": "I-4", "property": "point defect", "of": {"defect": "Li on Mg's site"}, "method": {"name": "HSE06 supercell at one k-point, with the atoms held where r²SCAN+rVV10 left them after a search in PBEsol, and corrected for its size", "program": "VASP 6.6.1, with our DFT code for the band gap and the permittivities, and pydefect 0.10.1 for the correction", "known_error": "Only two deep acceptors' levels were checked, which were 0.06 and 0.13 eV deeper than measured."}, "notes": ["Charges from +1 to −1 were calculated, in a supercell of 48 atoms whose images lie 10.9 Å apart. There, at one mean-value k-point, away from Γ, VASP relaxed eight defect structures with PBEsol, and then, with r²SCAN+rVV10, the best at each charge that the defect held. A relaxation stops, often at its first step in the second functional, once it is predicted to gain under 4 meV more in the first or 8 meV in the second, and that gain is counted. One that runs out of steps may have up to 50 meV left. The size correction (after Kumagai and Oba) uses a static permittivity of 13.7 to 13.9 by axis.", "Only the nearest neighbours are listed, so longer bonds may be left out.", "A shallow level's depth isn't the hybrid's own, since the model takes its mass and permittivity from the study in r²SCAN."], "caution": "The crystal's structure or ground state is in some doubt; see the notes after the results.", "values": {"host_band_gap_eV": 1.11, "stable_charges": [0, -1], "transition_levels": [{"charges": "0/-1", "above_valence_band_eV": 0.02, "below_conduction_band_eV": 1.09, "kind": "shallow acceptor"}]}, "structure": {"cell": {"a": 5.949, "c": 11.142}, "sites": [["Mg", "2a", 0, 0, 0], ["Cd", "2c", 0, 0.5, 0.25], ["Ge", "2b", 0, 0, 0.5], ["Ge", "2d", 0, 0.5, 0.75], ["As", "8g", 0.2232, 0.2532, 0.6232]], "relaxed_in": "r²SCAN+rVV10", "starting_structure": "a calculated one from the Open Quantum Materials Database"}, "ground_state": {"method": "r²SCAN+rVV10", "program": "our DFT code", "energy_above_hull_meV_per_atom": 6, "magnetic_order": "none"}, "notes_on_the_results": {"notes": ["VASP then ran HSE06 on two of the defect's structures and on the perfect cell, with the atoms held. Those are the states that were stable in r²SCAN or might become so, and the hybrid hasn't tested any other charge. The valence-band top is the perfect cell's highest level, moved by r²SCAN's step from its k-point to the true top, and the gap of 1.1 eV is HSE06's by our DFT code.", "As the Fermi level rises through the gap, the defect's charge goes from 0 to −1. (0/−1) is shallow: no deeper state of its hole was found, and a hydrogen-like model with a calculated band mass of 0.33 free-electron masses binds it by roughly 0.024 eV. No positive state was found to be stable in the gap.", "Counting from the valence-band top, the study from r²SCAN+rVV10's energies, in the same gap, has (0/−1) shallow, about 0.024 eV from the valence-band top by a hydrogen-like model.", "At a charge of −1, it has 4 As at 2.48 Å, where Mg had 4 As at 2.60 Å.", "The remaining notes are on the crystal's structure and ground state.", "At its size, the gap in r²SCAN+rVV10 is typically 20 to 40% too narrow, by our tests, and can be under half the real one."]}, "run_times": {"this_property": ["Our DFT code, r²SCAN single point, 2 runs (8 atoms): 10 s (4×4×4 k-mesh) and 13 s (200 k-points) on 4 vCPUs.", "Our DFT code, r²SCAN single point with band energies, 3 runs (8 atoms): from 9 s (128 k-points, bands at 3 k-points) to 23 s (128 k-points, bands at 97 k-points) on 4 vCPUs, summing to 45 s.", "Our DFT code, HSE06 single point with band energies (8 atoms, 75 k-points, bands at 2 k-points): 60 s on 16 vCPUs (AMD EPYC).", "Our DFT code, r²SCAN DFPT Γ-point phonons, permittivity and Born charges with their ground state (8 atoms, 200 k-points, further k-points of its own for the field's response): 2.7 min on 16 vCPUs (AMD EPYC).", "pydefect, finite-size charge corrections, 8 runs: 2 to 3 s each on 4 vCPUs, summing to 21 s.", "Its runs, timed or not, include those on the perfect crystal, and the semilocal search for the defect's structures."]}}